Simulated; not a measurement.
{"formula": "Na3Tl3CrBr8", "space_group": "C2/m", "property": "band gap", "method": {"name": "HSE06, without phonons or spin–orbit coupling, but for the values that name the coupling", "program": "dft", "known_error": "In our tests on 44 magnetic insulators of 3d metals, HSE06 missed the measured gap, mostly an edge of absorption, by 0.7 eV on average, and was usually too wide."}, "notes": ["The least direct gap is taken within one spin.", "HSE06's band edges were sought on its k-mesh, at points where the ground state's bands lie at or near their edges, and where its own levels pointed to a narrower gap. So a place that symmetry doesn't fix is usually taken from those bands, and is only rough.", "Excitations within a partly filled d shell can absorb light far below this gap.", "That is with the moments along c, and is only an estimate, since a magnet's band edges may be other states in the two methods.", "Coordinates of k are in the reciprocal axes of the conventional cell.", "The remaining notes are on the crystal's structure and ground state.", "r²SCAN+U+rVV10 can choose the wrong magnetic order, or give one to a crystal that really has none.", "With a U, an order of the d orbitals can distort a crystal far more than it really does."], "caution": "The crystal's structure or ground state is in some doubt; see the notes after the results.", "structure": {"cell": {"a": 14.684, "b": 8.366, "c": 9.099, "beta": 122.65}, "sites": [["Na", "2a", 0, 0, 0], ["Na", "4e", 0.25, 0.25, 0], ["Tl", "2d", 0, 0.5, 0.5], ["Tl", "4f", 0.25, 0.25, 0.5], ["Cr", "2b", 0, 0.5, 0], ["Br", "4i", 0.2375, 0, 0.2132], ["Br", "4i", 0.2559, 0, 0.7799], ["Br", "8j", 0.0101, 0.2789, 0.8092]], "relaxed_in": "r²SCAN+U+rVV10 (U = 1 eV on Cr)", "starting_structure": "a calculated one from the Alexandria database"}, "values": {"band_gap_eV": 2.81, "gap_type": "indirect", "valence_top_at": "Γ", "conduction_bottom_at": "near k = (0.01, 0.49, −0.5)", "least_direct_gap_eV": 2.89, "least_direct_gap_at": "near k = (0, 0.46, 0.49)", "band_gap_with_spin_orbit_eV": 2.79, "sizes_of_the_largest_moments_within_atomic_spheres_μB": {"Cr": 3.61}}, "ground_state": {"method": "r²SCAN+U+rVV10", "program": "dft", "energy_above_hull_meV_per_atom": 45, "band_gap_eV": 1.3, "band_gap_with_spin_orbit_eV": 1.28, "magnetic_order": "ferromagnetic", "kind_of_order_is_decided_in_this_method": false}, "notes_on_the_results": {"notes": ["Both edges belong to the majority spin.", "The gap with spin–orbit coupling is HSE06's, less the 0.02 eV that the coupling takes from the gap in r²SCAN+U+rVV10 on this structure.", "The remaining notes are on the crystal's structure and ground state.", "The crystal's relaxation began in space group R-3m with 15 atoms in the primitive cell, and didn't keep that symmetry.", "The magnetic order is undecided, since the lowest states are too close to rank with confidence. The spins lie 8.4 Å or more apart and hardly couple, so they would be paramagnetic at all but the lowest temperatures.", "The gap depends on the order: in r²SCAN+U+rVV10 and on the same k-points, another state, with opposed spins and no net moment, has a gap that is 0.09 eV wider."]}, "run_times": {"this_property": ["HSE06 single point with band energies (15 atoms, 16 k-points, bands at 5 k-points, spin-polarised): 34 s on 16 vCPUs (Intel Xeon)."]}}